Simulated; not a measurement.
{"series": "Scattering at AuAl2(110), with one point defect in a cell", "what_changes": "the defect", "about": "These values are gathered from the members' own records, and the series may have further members that aren't given here. A pair of members is compared in the methods that have both. The methods disagree on it if two put it in opposite orders, each by more than any stated margin, and it's otherwise too close to tell if one is within that margin. Signs are counted likewise. A percentage is null where the mean size is within the margin. Agreement between methods doesn't show that they're right.", "quantities": [{"quantity": "drift_lost", "methods_and_checks": ["Plane-wave PAW DFT in the DFT code gave the probabilities with which the face reflects each Bloch state at the Fermi level of a half-infinite crystal into each other one. Boltzmann's equation then gave what that costs a current along the face, with the crystal's own band velocities and one mean free path for all states. Nothing is fitted. Structures were relaxed in r²SCAN (with rVV10 under a sheet), in cells about 1 nm wide, but for steps and ordered layers. A learned potential first relaxed any defects and roughness, and annealed or melted any cover that was laid at random, which may have ordered. All methods share those structures. Faces and their endings were chosen by their geometry, and not by their energies. drift_lost is 0 for a face that keeps every electron's velocity along it, and 1 for a diffuse one, and it passes 1 where electrons are turned back. One minus it is the specularity that gives a thick film the same resistivity under Fuchs' boundary condition on this crystal's own Fermi surface. That isn't the one that the free-electron formula would fit, nor the share that keeps its wavevector. The added resistivity times the thickness is for one such face on a film that is much thicker than the mean free path, and doesn't depend on that path. Both are means over the current's directions in the face, unless one is named. A point defect's cross-section is the rise in drift_lost over the flat bare face's, times the area for each defect. The atoms are frozen. Left out are roughness on scales beyond the cell, any conduction by surface states or by a covering layer itself, collisions while an electron lingers at the face, and a thin film's own quantised bands. This method missed its lab check. The main method differed from 14 measured rises in resistivity of thin single-crystal films, of 6 elemental metals, by a factor of 1.8 on average (all too low), with a guessed roughness or cover and the other face diffuse. In the one magnet it was over fourfold too low. It differed from 12 measured effects of covering or roughening a face by a factor of 2.0 on average, and on differences between one metal's covers did hardly better than predicting none. Nearly all of those measurements are from one laboratory. No compound has a firm check. Earlier calculations of scattering at faces missed too. For adsorbates in eight small cells, a cutoff of 570 eV, a thicker slab and a denser self-consistent mesh each moved drift_lost by at most 1.5%, four times the summed k-points by at most 3% (but one bare face's by 7%), and a deeper and finer relaxation by at most 6%. Cells 1.5 times as wide moved it by at most 3% for four rough faces and by +13% for an oxidised one, and raised four lone adsorbates' cross-sections by 0 to 23%. A smearing of 0.2 eV can itself change a face's reflections. Quantum wave packets, in tight-binding models fitted to DFT, were run on wide unrelaxed films 4 to 10 nm thick, with a lifetime of 15 fs. Their rise over the bulk's resistivity was the following multiple of this model's for the same finite film: 1.07 to 1.4 for rough Cu(111) and Cu(100), 1.4 to 1.6 for rough Rh(111), 1.6 to 2.4 for rough Mo(100), 0.8 to 0.9 for flat Cu(111), 1.2 to 1.3 for flat Rh(111), and 1.6 to 1.9 for flat Mo(100). On flat Cu(100) they gave a rise of 2 to 4%, where this model gives under 0.5%."], "members": [{"member": "flat and bare", "note": "In this cell the flat bare face is reconstructed, with its outermost atoms 0.11 Å rms off the crystal's period. It may differ in another cell or when warm.", "r²SCAN": 0.285, "PBEsol": 0.289, "LAK": 0.281, "PBEsol+SOC": 0.271}, {"member": "one adsorbed C in the cell", "note": "It has one in each 153 Å². In this cell the flat bare face is reconstructed, with its outermost atoms 0.11 Å rms off the crystal's period. It may differ in another cell or when warm.", "r²SCAN": 0.757, "PBEsol": 0.767, "LAK": 0.755, "PBEsol+SOC": 0.737}, {"member": "one adsorbed Cl in the cell", "note": "It has one in each 153 Å². In this cell the flat bare face is reconstructed, with its outermost atoms 0.11 Å rms off the crystal's period. It may differ in another cell or when warm.", "r²SCAN": 0.384, "PBEsol": 0.386, "LAK": 0.38, "PBEsol+SOC": 0.378}, {"member": "one adsorbed F in the cell", "note": "It has one in each 153 Å². In this cell the flat bare face is reconstructed, with its outermost atoms 0.11 Å rms off the crystal's period. It may differ in another cell or when warm.", "r²SCAN": 0.398, "PBEsol": 0.399, "LAK": 0.395, "PBEsol+SOC": 0.381}, {"member": "one adsorbed H in the cell", "note": "It has one in each 153 Å². In this cell the flat bare face is reconstructed, with its outermost atoms 0.11 Å rms off the crystal's period. It may differ in another cell or when warm.", "r²SCAN": 0.391, "PBEsol": 0.392, "LAK": 0.387, "PBEsol+SOC": 0.372}, {"member": "one adsorbed N in the cell", "note": "It has one in each 153 Å². In this cell the flat bare face is reconstructed, with its outermost atoms 0.11 Å rms off the crystal's period. It may differ in another cell or when warm. Even the face's atoms over 4.8 Å from the defect moved by 0.21 Å rms, so its cross-section may include a change of the whole cell's reconstruction, and not be a lone defect's.", "r²SCAN": 0.654, "PBEsol": 0.654, "LAK": 0.655, "PBEsol+SOC": 0.672}, {"member": "one adsorbed O in the cell", "note": "It has one in each 153 Å². In this cell the flat bare face is reconstructed, with its outermost atoms 0.11 Å rms off the crystal's period. It may differ in another cell or when warm.", "r²SCAN": 0.456, "PBEsol": 0.455, "LAK": 0.456, "PBEsol+SOC": 0.455}], "agreement": {"margin": 0.02, "all methods": {"on_each_member's_sign": {"agree": 7, "disagree": 0}, "on_each_pair's_order": {"agree": 18, "disagree": 0, "too_close_to_tell": 3}}, "PBEsol against r²SCAN": {"on_each_member's_sign": {"agree": 7, "disagree": 0}, "on_each_pair's_order": {"agree": 18, "disagree": 0, "too_close_to_tell": 3}, "mean_difference": 0.00243, "mean_absolute_difference_as_percent_of_the_mean_size": 0.6, "mean_absolute_difference_in_changes_between_members_as_percent_of_their_mean_size": 2.1}, "LAK against r²SCAN": {"on_each_member's_sign": {"agree": 7, "disagree": 0}, "on_each_pair's_order": {"agree": 18, "disagree": 0, "too_close_to_tell": 3}, "mean_difference": -0.00229, "mean_absolute_difference_as_percent_of_the_mean_size": 0.5, "mean_absolute_difference_in_changes_between_members_as_percent_of_their_mean_size": 1.2}, "PBEsol+SOC against r²SCAN": {"on_each_member's_sign": {"agree": 7, "disagree": 0}, "on_each_pair's_order": {"agree": 18, "disagree": 0, "too_close_to_tell": 3}, "mean_difference": -0.00843, "mean_absolute_difference_as_percent_of_the_mean_size": 2.9, "mean_absolute_difference_in_changes_between_members_as_percent_of_their_mean_size": 8.0}}}]}